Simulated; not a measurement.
{"formula": "C7H11Cl4N2Sb", "space_group": "C2/c", "property": "electric field gradients and quadrupole couplings", "method": {"name": "r²SCAN+rVV10", "program": "dft", "known_error": "In our tests on 74 crystals, 83 quadrupole couplings of various elements lay typically 10% from the measured ones, and within 25% four times in five, though small ones can be far off."}, "notes": ["The gradients are for atoms at rest. Vzz is the tensor's principal value of largest size. A coupling is the size of eQVzz/h, for the isotope's tabulated quadrupole moment Q (Stone, IAEA, INDC(NDS)-0833, 2021). A site's number counts its element's sites in the structure's order.", "Spin–orbit coupling is left out, which can move the gradients at and beside Sb. In our tests it moved some heavy elements' by next to nothing, and Bi's in Bi₂Se₃ by over half.", "Our tests had no ²H, and no ¹⁴N in a molecule. Where water or a CH₃, NH₃ or NH₄ group turns, a measured coupling is an average, and can be far smaller.", "The remaining notes are on the crystal's structure and ground state.", "The gap in r²SCAN+rVV10 is typically 20 to 30% too narrow, by our tests."], "caution": "Some of these results are doubtful; see the notes after them.", "values": {"sites": {"N1": {"Vzz_1e21_V_per_m2": -3.72, "asymmetry": 0.41, "isotope": "14N", "quadrupole_coupling_size_MHz": 1.84, "highest_NQR_line_MHz": 1.56}, "N2": {"Vzz_1e21_V_per_m2": -8.43, "asymmetry": 0.02, "isotope": "14N", "quadrupole_coupling_size_MHz": 4.17, "highest_NQR_line_MHz": 3.15}, "H1": {"Vzz_1e21_V_per_m2": 3.23, "asymmetry": 0.13, "isotope": "2H", "quadrupole_coupling_size_MHz": 0.223, "highest_NQR_line_MHz": 0.175}, "H2": {"Vzz_1e21_V_per_m2": 2.76, "asymmetry": 0.1, "isotope": "2H", "quadrupole_coupling_size_MHz": 0.191, "highest_NQR_line_MHz": 0.148}, "H3": {"Vzz_1e21_V_per_m2": 2.72, "asymmetry": 0.07, "isotope": "2H", "quadrupole_coupling_size_MHz": 0.188, "highest_NQR_line_MHz": 0.144}, "H4": {"Vzz_1e21_V_per_m2": 2.77, "asymmetry": 0.07, "isotope": "2H", "quadrupole_coupling_size_MHz": 0.191, "highest_NQR_line_MHz": 0.147}, "H5": {"Vzz_1e21_V_per_m2": 2.87, "asymmetry": 0.09, "isotope": "2H", "quadrupole_coupling_size_MHz": 0.198, "highest_NQR_line_MHz": 0.153}, "H6": {"Vzz_1e21_V_per_m2": 2.68, "asymmetry": 0.08, "isotope": "2H", "quadrupole_coupling_size_MHz": 0.185, "highest_NQR_line_MHz": 0.142}, "Sb": {"Vzz_1e21_V_per_m2": -10.1, "asymmetry": 0.02, "isotope": "121Sb", "quadrupole_coupling_size_MHz": 132, "highest_NQR_line_MHz": 39.7}, "C1": {"Vzz_1e21_V_per_m2": 2.94, "asymmetry": 0.8}, "C2": {"Vzz_1e21_V_per_m2": -3.42, "asymmetry": 0.66}, "C3": {"Vzz_1e21_V_per_m2": 1.94, "asymmetry": 0.52}, "C4": {"Vzz_1e21_V_per_m2": 3.47, "asymmetry": 0.23}, "Cl1": {"Vzz_1e21_V_per_m2": 16.3, "asymmetry": 0.13, "Vzz_axis": "towards a neighbouring Sb", "isotope": "35Cl", "quadrupole_coupling_size_MHz": 32.3, "highest_NQR_line_MHz": 16.2}, "Cl2": {"Vzz_1e21_V_per_m2": 8.46, "asymmetry": 0.81, "Vzz_axis": "towards a neighbouring Sb", "isotope": "35Cl", "quadrupole_coupling_size_MHz": 16.7, "highest_NQR_line_MHz": 9.23}}}, "structure": {"cell": {"a": 13.503, "b": 14.91, "c": 7.279, "beta": 123.43}, "sites": [["N", "4e", 0, 0.1267, 0.25], ["N", "4e", 0, 0.8514, 0.25], ["H", "4e", 0, 0.1951, 0.25], ["H", "8f", 0.0887, 0.2691, 0.7993], ["H", "8f", 0.1246, 0.1855, 0.6732], ["H", "8f", 0.1702, 0.1231, 0.3162], ["H", "8f", 0.1788, 0.0414, 0.8185], ["H", "8f", 0.1823, 0.1786, 0.9582], ["Sb", "4e", 0, 0.4315, 0.25], ["C", "4e", 0, 0.9412, 0.25], ["C", "8f", 0.0967, 0.0824, 0.2873], ["C", "8f", 0.0996, 0.009, 0.7884], ["C", "8f", 0.1048, 0.198, 0.7978], ["Cl", "8f", 0.1275, 0.3156, 0.2415], ["Cl", "8f", 0.1407, 0.4317, 0.6867]], "relaxed_in": "r²SCAN+rVV10", "starting_structure": "a measured one from the Crystallography Open Database"}, "ground_state": {"method": "r²SCAN+rVV10", "program": "dft", "energy_above_hull_meV_per_atom": 148, "magnetic_order": "none"}, "notes_on_the_results": {"notes": ["By Löwdin's projections, Cl1's p orbital along the axis of Vzz holds 1.61 electrons, and the two across it 1.93 each on average; Cl2's p orbital along the axis of Vzz holds 1.72 electrons, and the two across it 1.89 each on average. These counts move charge from anions to cations, so they compare only between sites with like neighbours, and to about 0.03 electron. In our tests such counts followed large changes of a gradient, but not always those of about 10%.", "Where the asymmetry is near 1, Vzz's sign and axis say little.", "The remaining notes are on the crystal's structure and ground state.", "Its volume ends 6% smaller than in the measured structure from which it began. The calculation leaves out thermal and zero-point expansion."]}, "run_times": {"this_property": ["r²SCAN+rVV10 single point with electric field gradients (50 atoms, 75 k-points): 18 s on 16 vCPUs (AMD EPYC).", "r²SCAN+rVV10 single point (50 atoms, 75 k-points): 28 s on 16 vCPUs (AMD EPYC).", "Together these used 12 vCPU-minutes."]}}